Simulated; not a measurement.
{"formula": "Sc4MgCo", "space_group": "F-43m", "property": "electric field gradients and quadrupole couplings", "method": {"name": "r²SCAN", "program": "dft", "known_error": "In our tests on 74 crystals, none a known magnet or with a U, 83 quadrupole couplings lay typically 10% from the measured ones, but small ones can be far off, and in four salts with nearly degenerate d orbitals Fe's Mössbauer splittings were mostly 1.6 to 3 times too large."}, "notes": ["The gradients are for atoms at rest. Vzz is the tensor's principal value of largest size. A coupling is the size of eQVzz/h, for the isotope's tabulated quadrupole moment Q (Stone, IAEA, INDC(NDS)-0833, 2021). A site's number counts its element's sites in the structure's order.", "The gradients are those of the magnetic state, whose order, uneven filling of the orbitals or slight distortion can give a site a gradient or an asymmetry that the structure's symmetry forbids. Where it makes a site's atoms differ, the largest is given. An NQR line leaves out the hyperfine field of that order, which would split it.", "The remaining notes are on the crystal's structure and ground state.", "r²SCAN puts the magnetic metals Cr, Fe and Co too low in energy beside many of their compounds, so one that has been made can seem unstable, most of all where that element is among its competing phases."], "caution": "Some of these results are doubtful; see the notes after them.", "values": {"sites": {"Sc1": {"Vzz_1e21_V_per_m2": 0.65, "asymmetry": 0.0, "Vzz_axis": "along ⟨111⟩", "isotope": "45Sc", "quadrupole_coupling_size_MHz": 3.48, "highest_NQR_line_MHz": 0.745}, "Sc2": {"Vzz_1e21_V_per_m2": -0.66, "asymmetry": 0.59, "Vzz_axis": "along ⟨110⟩", "isotope": "45Sc", "quadrupole_coupling_size_MHz": 3.5, "highest_NQR_line_MHz": 0.722}, "Sc3": {"Vzz_1e21_V_per_m2": -2.99, "asymmetry": 0.42, "Vzz_axis": "along ⟨110⟩", "isotope": "45Sc", "quadrupole_coupling_size_MHz": 15.9, "highest_NQR_line_MHz": 3.35}, "Mg": {"Vzz_1e21_V_per_m2": -0.53, "asymmetry": 0.0, "isotope": "25Mg", "quadrupole_coupling_size_MHz": 2.56, "highest_NQR_line_MHz": 0.767}, "Co": {"Vzz_1e21_V_per_m2": 7.05, "asymmetry": 0.0, "isotope": "59Co", "quadrupole_coupling_size_MHz": 71.6, "highest_NQR_line_MHz": 15.3}}}, "structure": {"cell": {"a": 12.693}, "sites": [["Sc", "16e", 0.0935, 0.0935, 0.0935], ["Sc", "24f", 0.3116, 0, 0], ["Sc", "24g", 0.5639, 0.25, 0.25], ["Mg", "16e", 0.3309, 0.3309, 0.3309], ["Co", "16e", 0.8898, 0.8898, 0.8898]], "relaxed_in": "r²SCAN", "starting_structure": "a calculated one from the Alexandria database"}, "ground_state": {"method": "r²SCAN", "program": "dft", "energy_above_hull_meV_per_atom": 78, "magnetic_order": "ferrimagnetic", "kind_of_order_is_decided_in_this_method": false}, "notes_on_the_results": {"notes": ["At Mg and Co, a coarser mesh of k-points may change the gradient by up to a quarter, or by 0.04 × 10²¹ V/m² where it is small.", "The remaining notes are on the crystal's structure and ground state.", "The magnetic order is undecided, since the lowest states are too close to rank with confidence. DFT often gives a metal weak moments that the real one lacks, so this one's may not be real."]}, "run_times": {"this_property": ["r²SCAN single point with electric field gradients, 2 runs (24 atoms, spin-polarised): 2.5 min (6×6×6 k-mesh) and 2.7 min (7×7×7 k-mesh) on 16 vCPUs."]}}